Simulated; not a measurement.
{"step": "Ir(EtCp)(cod)* → Ir(cyclo[C(CHCH3)CHCHCHCH])(cod)* + H*", "covered_by": "NH*, 14 in the cell, or 7.7 a nm²", "abbreviations": {"EtCp": "ethylcyclopentadienyl, C7H9", "cod": "1,5-cyclooctadiene, C8H12"}, "face": "Ir(211)", "about": "Part of a network of reactions for the thermal atomic layer deposition of Ir on itself. The slab was cut from the crystal at rev-vdW-DF2's lattice (a = 3.859 Å), and is 8.5 Å thick, with its lowest 50% of atoms held. It has (111) terraces three atoms wide, between (100) steps. In rev-vdW-DF2's tests of this slab with Cl, CO and an adatom, a finer k-mesh than the energies' moved an energy of adsorption by up to 0.008 eV (0.4%), a wider cell (where the site was the same) by 0.009 eV (0.5%), and more held layers by 0.02 eV (1.2%), where the percentages are of those energies' mean size.", "method": "Plane-wave PAW DFT in our DFT code. rev-vdW-DF2 made the structures and vibrations, from starts that learned potentials proposed, and r²SCAN+rVV10, optB88-vdW and RPBE are single points on those structures. optB88-vdW is close kin to rev-vdW-DF2, so their agreement shows little. RPBE has no dispersion, so it binds large fragments too weakly, to the slab and to each other. A star marks what is adsorbed. Energies are electronic, with no zero-point energy unless they say so. PET-MAD ran with D3 dispersion. The slab is Ir120, with its lowest 60 atoms held, in a cell of 1.82 nm² by 30 Å, with a dipole correction. Its k-mesh is 2×2 shifted for structures and 2×2 shifted for energies, which are extrapolated from a Gaussian smearing of 0.2 eV. Each energy had a search for lower electronic states. rev-vdW-DF2's also tested for a magnet, and the other methods have spin only where it found one. In a bond or a structure the slab's atoms are marked (s) and the layer's (l), and z is from the slab's highest atom under the layer alone. Atoms count as bonded within 1.22 times the sum of their covalent radii plus 0.1 Å, and hollows of different stacking aren't told apart. Wavenumbers are with the slab held still, so by the reduced mass the stretch of a bond to one of its atoms is too low, by up to about half where that atom is much the lighter. The layer is held still too, so the stretch of a heavy atom's bond to one of its light atoms can be several times too low. The layer's copies are spectators, and whatever the equation names is added to them. Every structure has that same count, which stay whole on the slab but are arranged anew, and its energy is taken against the layer alone, as its own search arranged it, which needn't be the lowest way. What is added can squeeze the spectators into the rest of a small cell, which can cost more than on a wide face at this coverage. Only a metal atom that is added, bare or in a complex, may bond to spectators, and not if one of its ligands is their like. Any other bond to one counts as another species, and so as another step. Whether such a layer would form, or last at a process's temperature, isn't tested here. Each reactant and product is at its lowest found, in a cell of its own with the whole layer. But Ir(EtCp)(cod)* was sought by landing the free molecule, so a lower form may lie behind a barrier. A path may pass through such a form, and the values still count from the given one.", "the_layer_alone_in_rev-vdW-DF2": {"copies_by_their_bonds": {"N to 2 Ir": 7, "N to 3 Ir": 7}}, "search": "The learned potential PET-MAD began 18 scans and 40 guesses with the bonds half made, tried tops in 80 further arrangements of the spectators, and refined the lowest. A further search put DFT's top on the clean face among the spectators. DFT tried only the lowest few paths, and a lower one may exist. Moves between sites, of the spectators too, are taken to be faster than the step.", "known_errors": ["Against 15 barriers of small molecules on Ru, Rh, Ir and NiAl, derived from measurements (three are those of functionals that match molecular beams, one of them RPBE), the mean absolute error was 0.41 eV (46% of the mean size) in rev-vdW-DF2, 0.50 (55%) in r²SCAN+rVV10, 0.35 (39%) in optB88-vdW and 0.16 (18%) in RPBE. On average rev-vdW-DF2 put the 7 from the gas 0.56 eV (77%) too low, the 5 splittings on the surface 0.29 eV (31%) too low and the 3 recombinations 0.28 eV (22%) too high. In rev-vdW-DF2, 29 differences between them of over 0.2 eV (0.87 on average) were 58% off, and 86% had the right sign. So rev-vdW-DF2 missed our pass mark (0.2 eV and 25%, with differences under 50% off and 85% right in sign). RPBE met it. Trends between faces are barely tested. No measured case had a halogen, a precursor or a large ligand, or was on Mo or a silicide.", "In all 26 whole reactions that were checked against tabulated enthalpies (of metal halides, carbonyls and RuO₄), all four methods put the way from the gaseous precursor to the film too far uphill, by a mean 1.6 to 1.9 eV a molecule (47% to 57% of the mean size). Their spread doesn't show this error, and how it's shared among the steps is unknown.", "That check is of clean faces. Among spectators only two values were checked, water's binding among O on Ru and CO's barrier to burning among O on Rh (with 0.44 of a layer, against the measured 0.5), and the mean absolute error was 0.18 eV (20% of the mean size) in rev-vdW-DF2, 0.33 (37%) in r²SCAN+rVV10, 0.18 (21%) in optB88-vdW and 0.27 (30%) in RPBE. These are too few for a pass.", "A lower arrangement may exist. A fragment that is no step's reactant has seldom had such a start.", "Of 161 random states and tops on covered faces, a search twice as long from another seed found one lower by over 0.1 eV for 29 (18%), by 1.12 eV at most, and only a higher one for 25. It found one for 1 of the 2 that had none.", "In 14 random cases with no spin in the narrower cells, VASP's r²SCAN+rVV10 gave the saddles' heights over their two ends within 0.008 eV of this program's on average (1.0% of their mean size), and 0.04 eV at worst."], "outcome": "The top is a saddle that was converged on DFT's forces, with a negative curvature along its mode. DFT relaxations from its two sides gave the structures before and after it. Those could stop at 0.05 eV/Å, so either may be a shelf and no true minimum.", "top_above_the_reactants_eV": {"covered": {"rev-vdW-DF2": 1.49, "r²SCAN+rVV10": 1.39, "optB88-vdW": 1.54, "RPBE": 1.61, "range": "0.22 eV, 15% of their mean size (0.15 eV without RPBE)"}, "clean": {"rev-vdW-DF2": 0.73, "r²SCAN+rVV10": 0.7, "optB88-vdW": 0.81, "RPBE": 0.81}}, "top_above_the_free_molecule_eV": {"covered": {"rev-vdW-DF2": 0.42, "r²SCAN+rVV10": 0.05, "optB88-vdW": 0.21, "RPBE": 2.19, "range": "2.14 eV, 298% of their mean size (0.37 eV without RPBE)", "signs": "agree"}, "clean": {"rev-vdW-DF2": -3.62, "r²SCAN+rVV10": -4.44, "optB88-vdW": -3.35, "RPBE": 0.2}}, "rise_of_the_top_from_the_clean_face_eV": {"rev-vdW-DF2": 4.04, "r²SCAN+rVV10": 4.49, "optB88-vdW": 3.56, "RPBE": 1.99, "range": "2.50 eV, 71% of their mean size (0.93 eV without RPBE)", "signs": "agree"}, "rates": {"about": "By transition-state theory, at kT/h over the highest in free energy of the top and the two sides, with no tunnelling, diffusion or count of equivalent paths. Where two fragments meet, a constant is per site, and is to be multiplied by both coverages. The adsorbate's atoms vibrate harmonically on a rigid slab, with imaginary modes and those under 50 cm⁻¹ raised to that, which understates the entropy of what is loosely bound. They leave out the layer's own vibrations and the entropy of its arrangements. The products apart have no energy here, so no rise to them is counted.", "°C": [200, 300, 400], "forward": {"rev-vdW-DF2_zero_point_change_to_the_top_eV": -0.21, "rev-vdW-DF2_prefactor_over_the_top_at_300_°C_per_s": "5.3e+12", "log10_rate_constant_per_s": {"rev-vdW-DF2": [-1.0, 1.5, 3.2], "r²SCAN+rVV10": [0.1, 2.3, 4.0], "optB88-vdW": [-1.6, 1.0, 2.8], "RPBE": [-2.3, 0.4, 2.3], "range": [2.4, 1.9, 1.7], "range_without_RPBE": [1.7, 1.3, 1.2]}}, "from_the_gas": {"about": "Of an ideal gas that is trapped at every collision, and then either leaves or takes this step, on 15 sites a nm². It assumes a free way to where the path begins, which may be a ready hole in the layer, so the real chance may be orders of magnitude lower.", "collisions_per_site_and_s_at_10_Pa": [4100.0, 3700.0, 3400.0], "log10_chance_per_collision_if_the_way_in_is_free": {"rev-vdW-DF2": [-8.3, -7.7, -7.1], "r²SCAN+rVV10": [-4.4, -4.4, -4.3], "optB88-vdW": [-6.1, -5.8, -5.6], "RPBE": [-27.2, -23.2, -20.4], "range": [22.8, 18.8, 16.1], "range_without_RPBE": [3.9, 3.3, 2.8]}}}, "in_rev-vdW-DF2": {"apart": {"Ir(EtCp)(cod)*": "it lies clear of the slab"}, "along_the_path": {"before": {"eV_against_the_top_on_the_structures_mesh": -1.33, "parting_C6–H8_Å": 1.11, "bonded": "it lies clear of the slab"}, "top": {"eV_against_the_top_on_the_structures_mesh": 0.0, "parting_C6–H8_Å": 2.0, "bonded": "H to 1 Ir"}, "after": {"eV_against_the_top_on_the_structures_mesh": -0.18, "parting_C6–H8_Å": 2.98, "bonded": "H to 2 Ir"}}, "at_the_top": {"bonds_to_the_slab_Å": {"H8–Ir(s)": [1.66]}, "own_bonds_Å": {"C2–C6": 1.49, "Ir1–C9": 2.4, "C6–C9": 1.41, "Ir1–C10": 2.25, "C9–C10": 1.46, "Ir1–C12": 2.24, "C10–C12": 1.43, "Ir1–C14": 2.2, "C12–C14": 1.44, "Ir1–C16": 2.31, "C9–C16": 1.44, "C14–C16": 1.44, "Ir1–C18": 2.14, "Ir1–C20": 2.13, "C18–C20": 1.44, "C20–C22": 1.52, "C22–C25": 1.54, "Ir1–C28": 2.13, "C25–C28": 1.53, "Ir1–C30": 2.11, "C28–C30": 1.44, "C30–C32": 1.52, "C18–C35": 1.53, "C32–C35": 1.54}, "bader_charge_e": -0.06, "bader_charges_e": {"Ir1": 0.51, "C2": 0.03, "C6": -0.03, "C9": -0.05, "C10": -0.13, "C12": -0.1, "C14": -0.14, "C16": -0.12, "C18": -0.11, "C20": -0.09, "C22": 0.06, "C25": 0.06, "C28": -0.1, "C30": -0.08, "C32": 0.05, "C35": 0.05}, "work_function_eV": {"the_layer_alone": 3.64, "with_it": 3.62}, "moment_of_the_cell_μB": 0.63, "wavenumbers_cm-1": "429i 30 41 45 53 65 68 69 110 116 128 136 169 182 227 241 254 266 300 316 338 390 395 416 452 482 503 519 563 572 596 614 639 678 691 733 764 775 801 806 812 820 826 841 865 879 884 889 896 956 958 969 988 991 993 996 1004 1033 1037 1058 1073 1078 1139 1155 1166 1179 1188 1215 1225 1230 1276 1282 1296 1308 1309 1322 1337 1350 1351 1355 1386 1392 1412 1421 1427 1430 1431 1438 1462 1462 1580 2874 2885 2892 2931 2937 2943 2948 2960 2964 2977 2981 2983 3002 3002 3011 3064 3094 3106 3120 3140", "to_the_nearest_spectators_Å": ["H3–H(l) 2.27", "H36–H(l) 2.32", "H8–N(l) 2.42"], "structure_Å": "Ir1 0.00 0.00 4.15; C2 3.13 3.04 4.02; H3 3.61 3.94 3.61; H4 2.57 3.34 4.93; H5 3.93 2.35 4.35; C6 2.23 2.39 3.02; H7 1.62 3.04 2.39; H8 3.36 2.53 1.37; C9 1.88 1.03 3.07; C10 0.98 0.34 2.15; H11 0.47 0.82 1.32; C12 0.98 -1.05 2.44; H13 0.52 -1.83 1.82; C14 1.74 -1.24 3.65; H15 1.94 -2.19 4.14; C16 2.30 0.03 4.03; H17 2.95 0.21 4.89; C18 -1.90 0.95 3.91; H19 -2.04 1.28 2.87; C20 -1.04 1.77 4.71; H21 -0.60 2.64 4.21; C22 -1.17 1.94 6.21; H23 -0.28 2.47 6.57; H24 -2.04 2.58 6.47; C25 -1.26 0.58 6.93; H26 -0.84 0.66 7.94; H27 -2.31 0.28 7.07; C28 -0.52 -0.50 6.15; H29 0.34 -0.93 6.68; C30 -1.19 -1.38 5.21; H31 -0.79 -2.40 5.13; C32 -2.66 -1.27 4.88; H33 -2.87 -1.94 4.03; H34 -3.28 -1.64 5.72; C35 -3.07 0.16 4.49; H36 -3.88 0.11 3.74; H37 -3.49 0.70 5.35; Ir(s) 3.83 1.75 -0.01; H(l) 2.79 5.48 2.16; H(l) -4.34 1.41 1.88; N(l) 4.45 0.38 1.19"}}, "notes": ["Ir(EtCp)(cod)* is bound differently on the clean face (Ir to 5 Ir; C to 1 Ir (×5)), so the two faces' values are of unlike states.", "The two faces' tops are bound in unlike ways, so their difference includes a change of path.", "In RPBE the reactant lies above the free molecule at this structure, so barriers and rates from that state mean little there."], "doubts": ["Some of these results are doubtful; see the notes after them."], "notes_on_the_results": {"doubts": ["In rev-vdW-DF2 1 of 5 starts of Ir(EtCp)(cod)* didn't stay as they were. The lowest of those bonded to a spectator, or changed or pushed off one, 0.13 eV above the given state.", "Ir(EtCp)(cod)* on the clean face has a ring that lies on the slab, and holds its Ir by only one carbon, so it's well on the way to splitting."]}, "run_times": ["a search for a fragment's layers with the learned potential PET-MAD (200 atoms): 4,865 s on 16 vCPUs (AMD EPYC).", "anneals by molecular dynamics, and relaxations with a learned potential, and not DFT (148 atoms): 34 s on one shared H100.", "relaxations with a learned potential, and not DFT (148 atoms): 1 s on one shared H100.", "rev-vdW-DF2 relaxation of a slab in our DFT code, 4 runs (148 atoms): 391 to 1,111 s each on 16 vCPUs (AMD EPYC, Intel Xeon).", "rev-vdW-DF2 single point on a slab in our DFT code, with a search for lower electronic states, 4 runs (148 to 185 atoms): 142 to 1,138 s each on 16 vCPUs (AMD EPYC, Intel Xeon).", "a search for a fragment's poses with the learned potential PET-MAD (157 atoms): 911 s on 16 vCPUs (AMD EPYC).", "a search for a step's saddles with the learned potential PET-MAD, 3 runs (157 to 185 atoms): 1,600 to 3,930 s each on 16 vCPUs (AMD EPYC, Intel Xeon).", "a search for a fragment's poses among spectators with the learned potential PET-MAD (185 atoms): 1,502 s on 16 vCPUs (Intel Xeon).", "rev-vdW-DF2 search for a saddle and its ends in our DFT code, with the learned potential PET-MAD choosing the steps (185 atoms): 11,285 s on 16 vCPUs (AMD EPYC).", "r²SCAN+rVV10 single point on a slab in our DFT code, with a search for lower electronic states, 2 runs (148 to 185 atoms): 290 to 1,222 s each on 16 vCPUs (AMD EPYC).", "optB88-vdW single point on a slab in our DFT code, with a search for lower electronic states, 2 runs (148 to 185 atoms): 159 to 1,109 s each on 16 vCPUs (AMD EPYC, Intel Xeon).", "RPBE single point on a slab in our DFT code, with a search for lower electronic states, 2 runs (148 to 185 atoms): 105 to 634 s each on 16 vCPUs (AMD EPYC, Intel Xeon).", "rev-vdW-DF2 force constants of an adsorbate by finite differences in our DFT code, 7 runs (185 atoms): 3,135 to 5,497 s each on 16 vCPUs (AMD EPYC, Intel Xeon)."]}